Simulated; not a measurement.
{"formula": "PrNb3O9", "space_group": "P2_1/c", "property": "refractive index and optical absorption", "method": {"name": "r²SCAN by independent particles, moved to HSE06's gap, without excitons, local fields, phonons or spin–orbit coupling", "program": "our DFT code", "known_error": "We have no test with 4f electrons held in the core, and in our tests on 54 other crystals with direct gaps over 1.2 eV, it missed the refractive index measured below the gap by 3% on average."}, "notes": ["The 4f electrons of Pr are held in the core, so every transition from or to them is missing, and the real crystal can absorb light below these onsets.", "The onsets share the error of HSE06's gap. In our tests on 35 oxides of early transition metals to which it gave over 4 eV, HSE06's gap was always wider than the measured one, mostly an edge of absorption, by 1.0 eV on average.", "Coordinates of k are in the reciprocal axes of the conventional cell.", "The remaining notes are on the crystal's structure and ground state.", "Pr is calculated as trivalent, with its 4f electrons held in the core, so their moment and levels are left out. Its PAW file is pslibrary's, regenerated with an added f projector that was set by agreement with VASP.", "Pr's filled 4f level can really lie above the anions' bands, and narrow the gap greatly.", "The gap in r²SCAN is usually too narrow, unless a real 4f level lies inside it."], "values": {"refractive_index_at_long_wavelengths": 2.21, "electronic_permittivity": 4.87, "refractive_index_at_589_nm": 2.28, "refractive_index_at_589_nm_by_polarisation": {"at 10° from c": 2.23, "at 12° from a": 2.29, "along b": 2.31}, "birefringence_at_long_wavelengths": 0.068, "birefringence_at_589_nm": 0.075, "abbe_number": 24, "onset_of_direct_absorption_at_1_per_μm_eV": 4.65, "onset_above_band_gap_eV": 0.18, "onset_of_direct_absorption_at_10_per_μm_eV": 4.84, "direct_absorption_at_589_nm_per_μm": 0, "efficiency_of_an_ideal_solar_cell_0.5_μm_thick_by_direct_absorption_percent": 0.0}, "structure": {"cell": {"a": 5.404, "b": 7.645, "c": 16.4, "beta": 92.13}, "sites": [["Pr", "4e", 0.032, 0.2499, 0.4675], ["Nb", "4e", 0.0078, 0.0294, 0.2487], ["Nb", "4e", 0.4726, 0.0178, 0.6003], ["Nb", "4e", 0.4797, -0.0015, 0.1007], ["O", "4e", 0.0947, 0.2451, 0.7418], ["O", "4e", 0.1516, 0.5516, 0.6437], ["O", "4e", 0.1559, 0.5588, 0.1438], ["O", "4e", 0.2667, 0.5367, 0.4827], ["O", "4e", 0.2671, 0.5351, 0.983], ["O", "4e", 0.315, 0.5483, 0.8112], ["O", "4e", 0.3193, 0.5529, 0.3101], ["O", "4e", 0.3549, 0.2488, 0.0814], ["O", "4e", 0.4439, 0.2488, 0.9045]], "relaxed_in": "r²SCAN", "starting_structure": "a measured one from the Crystallography Open Database"}, "ground_state": {"method": "r²SCAN", "program": "our DFT code", "energy_above_hull_meV_per_atom": 0, "magnetic_order_without_4f_moments": "none"}, "notes_on_the_results": {"notes": ["Every transition is moved up by 1.00 eV, which makes the least direct gap 4.52 eV, as in HSE06. The band gap in HSE06 is 4.47 eV, and without phonons nothing is absorbed between the two.", "The transition across r²SCAN's least direct gap, at a point near k = (0.06, 0, −0.07), is forbidden or nearly so: its Kane energy 2|p|²/m is under 0.01 eV. The first transition at that point whose mean Kane energy is 1 eV or more lies 0.21 eV higher.", "Some polarisation reaches 1 per μm at 4.63 eV, and at 4.80 eV all of them do, a spread of 0.17 eV. The first polarisation lies along b and the last at 45° from a, 90° apart.", "Up to 12 eV, the mean ε₂, smoothed by 0.1 eV, has peaks of 7.4 at 6.3 eV and 5.9 at 9.9 eV."]}, "run_times": {"this_property": ["Our DFT code, HSE06 single point with band energies (52 atoms, 8 k-points, bands at 7 k-points): 11 min on 16 vCPUs (Intel Xeon).", "Our DFT code, r²SCAN single point with independent-particle optics (52 atoms, 30 k-points, 436 bands, k·p interpolation between the k-points): 3.3 min on 16 vCPUs (Intel Xeon).", "Our DFT code, r²SCAN single point with independent-particle optics (52 atoms, 30 k-points, 1 k-point for the optics, 167 empty bands): 45 s on 16 vCPUs (Intel Xeon).", "Together these used 4.1 vCPU-hours."]}}